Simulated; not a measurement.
{"formula": "CsTl3In2I6", "space_group": "C2/m", "property": "electric field gradients and quadrupole couplings", "method": {"name": "r²SCAN+rVV10", "program": "dft", "known_error": "In our tests on 74 crystals, 83 quadrupole couplings of various elements lay typically 10% from the measured ones, and within 25% four times in five, though small ones can be far off."}, "notes": ["The gradients are for atoms at rest. Vzz is the tensor's principal value of largest size. A coupling is the size of eQVzz/h, for the isotope's tabulated quadrupole moment Q (Stone, IAEA, INDC(NDS)-0833, 2021). A site's number counts its element's sites in the structure's order.", "Spin–orbit coupling is left out, which can move the gradients at and beside Tl, In and I. In our tests it moved some heavy elements' by next to nothing, and Bi's in Bi₂Se₃ by over half.", "We haven't compared a gradient at Tl1 and Tl2 with measurement, so the known error doesn't cover it.", "The remaining notes are on the crystal's structure and ground state.", "Without spin–orbit coupling, the gap in r²SCAN+rVV10 of a halide of Tl or Pb is typically about 10% too narrow.", "With spin–orbit coupling a gap in r²SCAN+rVV10 is usually too narrow, so it needn't be nearer the real one than the gap without."], "values": {"sites": {"Cs": {"Vzz_1e21_V_per_m2": -2.88, "asymmetry": 0.23, "isotope": "133Cs", "quadrupole_coupling_size_MHz": 0.238, "highest_NQR_line_MHz": 0.051}, "Tl1": {"Vzz_1e21_V_per_m2": 4.61, "asymmetry": 0.57}, "Tl2": {"Vzz_1e21_V_per_m2": -2.75, "asymmetry": 0.11}, "In": {"Vzz_1e21_V_per_m2": -1.24, "asymmetry": 0.06, "isotope": "115In", "quadrupole_coupling_size_MHz": 23.1, "highest_NQR_line_MHz": 3.86}, "I1": {"Vzz_1e21_V_per_m2": -1.27, "asymmetry": 0.65, "Vzz_axis": "at 33° to its shortest bond (to In)", "isotope": "127I", "quadrupole_coupling_size_MHz": 21.1, "highest_NQR_line_MHz": 5.92}, "I2": {"Vzz_1e21_V_per_m2": -5.45, "asymmetry": 0.17, "Vzz_axis": "along its bonds to Cs and Tl", "isotope": "127I", "quadrupole_coupling_size_MHz": 90.7, "highest_NQR_line_MHz": 27.0}, "I3": {"Vzz_1e21_V_per_m2": 6.93, "asymmetry": 0.14, "Vzz_axis": "along its bonds to In and Tl", "isotope": "127I", "quadrupole_coupling_size_MHz": 115, "highest_NQR_line_MHz": 34.5}}}, "structure": {"cell": {"a": 21.647, "b": 4.973, "c": 10.015, "beta": 102.5}, "sites": [["Cs", "2a", 0, 0, 0], ["Tl", "2c", 0, 0, 0.5], ["Tl", "4i", 0.337, 0, 0.1664], ["In", "4i", 0.3295, 0, 0.6592], ["I", "4i", 0.167, 0, 0.5872], ["I", "4i", 0.176, 0, 0.095], ["I", "4i", 0.4943, 0, 0.7288]], "relaxed_in": "r²SCAN+rVV10", "starting_structure": "a calculated one from the Alexandria database"}, "ground_state": {"method": "r²SCAN+rVV10", "program": "dft", "energy_above_hull_meV_per_atom": 52, "magnetic_order": "none"}, "notes_on_the_results": {"notes": ["By Löwdin's projections, I1's p orbital along the axis of Vzz holds 1.75 electrons, and the two across it 1.74 each on average; I2's p orbital along the axis of Vzz holds 1.76 electrons, and the two across it 1.74 each on average; I3's p orbital along the axis of Vzz holds 1.73 electrons, and the two across it 1.76 each on average. These counts move charge from anions to cations, so they compare only between sites with like neighbours, and to about 0.03 electron. In our tests an imbalance of under 0.2 electron followed the gradient poorly."]}, "run_times": {"this_property": ["r²SCAN+rVV10 single point with electric field gradients (12 atoms, 80 k-points): 19 s on 16 vCPUs (Intel Xeon).", "r²SCAN+rVV10 single point (12 atoms, 80 k-points): 34 s on 16 vCPUs (Intel Xeon).", "Together these used 14 vCPU-minutes."]}}